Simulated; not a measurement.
{"formula": "V2O5", "space_group": "Pnma", "property": "relaxed structure and formation energy", "method": {"name": "r²SCAN", "program": "dft", "known_error": "On oxides and halides in our tests, it missed measured formation enthalpies by 0.07 eV per atom and volumes by 1% on average. Its competing phases and elements may have used any of our builds. Put on one zero, their energies agreed within 0.13 meV per atom in nine of ten, but about one magnetic run in fifty ended in another state."}, "notes": ["The hull is built from a list of measured and predicted phases of these elements, in the same method. Most of those were relaxed by a learned potential and then loosely by DFT, which in a few left the potential's cell as it was.", "In our tests the cohesive energies of 22 transition metals missed by 0.4 eV per atom on average, and a compound carries its elements' errors in proportion.", "A label such as V1 counts that element's sites, in the structure's order.", "A crystal with this formula and space group has been made, but this one began from another, predicted structure, and needn't have the same arrangement of atoms.", "The formation energy is relative to bcc V and O₂ molecules.", "The relaxed crystal is itself among the listed phases, one from the Materials Project.", "The gap in r²SCAN is typically 20 to 30% too narrow, by our tests."], "values": {"formation_energy_eV_per_atom": -2.459, "energy_above_hull_meV_per_atom": 19, "cohesive_energy_eV_per_atom": 5.82, "band_gap_eV": 1.97, "gap_is_direct": false, "least_direct_gap_eV": 2.25, "density_g_per_cm3": 3.13, "volume_Å3_per_atom": 13.78, "magnetic_order": "none", "dimensions_of_bonding": 3, "is_polar": false, "nearest_neighbours_Å": {"V–O": 1.58}, "neighbours": {"V1": "4 O (1 at 1.68 and 3 at 1.71 Å) [VO₄ tetrahedron]", "V2": "5 O (1 at 1.58 and 4 at 1.85 to 1.94 Å) [VO₅ square pyramid; 1 more O at 2.61 Å]", "O1": "1 V at 1.58 Å", "O2": "2 V at 1.71 and 1.85 Å (137° apart)", "O3": "2 V at 1.68 and 1.94 Å (155° apart)", "O4": "2 V at 1.71 and 1.86 Å (141° apart)"}, "shortest_distances_of_other_pairs_Å": {"V–V": 3.32}, "lowest_mixture_of_other_formulas": [{"formula": "V5O12", "space_group": "P2_1/c", "share_of_atoms": 0.971, "formation_energy_eV_per_atom": -2.481, "structure_is_from": "the Materials Project"}, {"formula": "O2", "space_group": "C2/m", "share_of_atoms": 0.029, "formation_energy_eV_per_atom": -0.028, "structure_is_from": "the Materials Project"}], "energy_above_that_mixture_meV_per_atom": -48}, "measured": ["Measured on V2O5 (Pmmn): band gap 2.34 eV.", "Measured on V2O5 (Pmmn): cohesive energy 5.68 eV per atom (atomization enthalpy at 298 K, from measured heats, thermochemical cycle).", "Measured on V2O5 (orthorhombic, Pmmn): cohesive energy 3802 kJ/mol (atomization energy at 0 K).", "Measured on V2O5 (Pmmn): density 3.36 g/cm³ (293 K).", "Measured on V2O5 (rhombic, Pmmn): density 3.357 g/cm³ (291 K).", "Measured on V2O5 (Pmmn): density 3.357 g/cm³.", "Measured on V2O5 (Pmmn): formation enthalpy -1552 kJ/mol, or -2.298 eV/atom (298 K).", "Measured on V2O5 (Pmmn): formation enthalpy -373 kcal/mol (298 K).", "Measured on V2O5 (Pmmn): formation enthalpy -370.6 kcal/mol (298.15 K).", "Measured on V2O5 (orthorhombic Pmmn): optical gap 2.08 eV (powder, 300 K, UV-vis diffuse reflectance).", "Measured on V2O5 (Pmmn): optical gap 2.31 eV (powder, diffuse reflectance).", "Measured on V2O5 (Pmmn): smallest direct gap 2.3 eV (powder, diffuse reflectance).", "Measured on V2O5 (Pmmn): volume 12.65 Å³/atom (diffraction).", "Measured on V2O5 (Pmmn): volume 12.80 Å³/atom (292 K, diffraction).", "Measured on V2O5 (Pmmn): volume 12.91 Å³/atom (diffraction)."], "structure": {"cell": {"a": 7.952, "b": 6.455, "c": 7.514}, "sites": [["V", "4c", 0.1193, 0.25, 0.1185], ["V", "4c", 0.3257, 0.25, 0.7349], ["O", "4c", 0.1394, 0.25, 0.6637], ["O", "4c", 0.2889, 0.25, 0.9782], ["O", "4c", 0.4464, 0.25, 0.5112], ["O", "8d", 0.1229, 0.0314, 0.2475]], "relaxed_in": "r²SCAN", "before_relaxation": {"source": "a calculated one from the Materials Project", "space_group": "Pnma", "cell": {"a": 7.796, "b": 6.491, "c": 7.524}, "sites": [["V", "4c", 0.1191, 0.25, 0.1227], ["V", "4c", 0.3309, 0.25, 0.7404], ["O", "4c", 0.1359, 0.25, 0.6729], ["O", "4c", 0.2949, 0.25, 0.9845], ["O", "4c", 0.4445, 0.25, 0.512], ["O", "8d", 0.1205, 0.0316, 0.2519]]}}, "notes_on_the_results": {"notes": ["DFT reaches this structure both by itself and after a learned potential has taken the relaxation's first steps. No distortion of lower symmetry was looked for, except any that an order of spins or orbitals brings, so the crystal may be unstable against one.", "Through its 4 O, V1 shares corners with 4 V (V–O–V 137 to 155°). Through its 5 O, V2 shares corners with 4 V (V–O–V 137 to 155°).", "The crystal lies 19 meV per atom above another structure of this formula, one from our own calculations in space group P4/n. That structure has a formation energy of −2.478 eV per atom and 12.6 Å³ per atom, and is listed with 14 atoms in its primitive cell. On its own mesh of k-points, that structure's gap is 1.5 eV in r²SCAN.", "Another structure of this formula, a measured one (COD 2020756) in space group Pmmn, lies 7 meV per atom below the crystal.", "No moments survive from a start with parallel spins.", "The band gap is indirect, from the zone-boundary point k = (0, 0, 0.5) to a point near k = (0, 0.4, 0). The least direct gap lies at a point near k = (0, 0.3, 0). Here k is in the reciprocal axes of the conventional cell."]}, "run_times": {"relaxation_and_ground_state": ["The learned potential PET-OMat, first guess at the structure, which DFT may not use (28 atoms): 12 s on 4 vCPUs (AMD EPYC).", "r²SCAN single point, 2 runs (28 atoms, spin-polarised): 32 s (24 k-points) and 32 s (36 k-points) on 4 vCPUs (AMD EPYC).", "r²SCAN single point (28 atoms, 120 k-points): 13 s on 16 vCPUs (AMD EPYC).", "r²SCAN relaxation, 3 runs (28 atoms): from 6 s (36 k-points, 2 steps) to 17 s (24 k-points, 9 steps) on 16 vCPUs (AMD EPYC), summing to 35 s.", "r²SCAN single point with band energies, 2 runs (28 atoms, 36 k-points): 14 s (bands at 67 k-points) and 15 s (bands at 59 k-points) on 16 vCPUs (AMD EPYC).", "r²SCAN single point with band energies, 2 runs (28 atoms, 36 k-points, bands at 10 k-points): 18 s each on 4 vCPUs (AMD EPYC).", "Together these used 28 vCPU-minutes."]}}